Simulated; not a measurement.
{"formula": "Ca3WO6", "space_group": "R-3", "property": "point defect", "of": {"defect": "N on O's site", "site": ["O", "18f", 0.0261, 0.1773, 0.896]}, "method": {"name": "HSE06 supercell at one k-point, with the atoms held where r²SCAN left them after a search in PBEsol, and corrected for its size", "program": "VASP 6.6.1, with our DFT code for the band gap and the permittivities, and pydefect 0.10.1 for the correction"}, "notes": ["Only the nearest neighbours are listed, so longer bonds may be left out.", "The remaining notes are on the crystal's structure and ground state.", "In a wide-gap oxide of Ti, V, Nb, Ta, Mo or W, the gap in r²SCAN is typically 0 to 15% below the measured edge of absorption, by our tests."], "caution": "Some of these results are doubtful; see the notes after them.", "structure": {"cell": {"a": 9.358, "c": 10.968}, "sites": [["Ca", "18f", 0.0415, 0.2697, 0.2057], ["W", "3a", 0, 0, 0], ["W", "3b", 0, 0, 0.5], ["O", "18f", 0.0261, 0.1773, 0.896], ["O", "18f", 0.0275, 0.1852, 0.4039]], "relaxed_in": "r²SCAN", "starting_structure": "a calculated one from the Alexandria database"}, "values": {"host_band_gap_eV": 4.88, "stable_charges": [3, 2, 1, -1], "further_charges_may_be_stable": true, "transition_levels": [{"charges": "+3/+2", "above_valence_band_eV": 0.45, "below_conduction_band_eV": 4.42}, {"charges": "+2/+1", "above_valence_band_eV": 1.69, "below_conduction_band_eV": 3.19}, {"charges": "+1/-1", "above_valence_band_eV": 1.92, "below_conduction_band_eV": 2.95}]}, "ground_state": {"method": "r²SCAN", "program": "our DFT code", "energy_above_hull_meV_per_atom": 0, "magnetic_order": "none"}, "notes_on_the_results": {"notes": ["Charges from +3 to −1 were calculated, in a supercell of 80 atoms whose images lie 11.0 Å apart. There, at one mean-value k-point, away from Γ, VASP relaxed 20 defect structures with PBEsol, and then, with r²SCAN, the best at each charge that the defect held. A relaxation stops, often at its first step in the second functional, once it is predicted to gain under 4 meV more in the first or 8 meV in the second, and that gain is counted. One that runs out of steps may have up to 50 meV left. The size correction (after Kumagai and Oba) uses a static permittivity of 12.3 to 14.2 by axis. Of two sites it is on the one that is lowest at a charge of −1, by 0.03 eV in PBEsol. Its other charges were started only there, and on another site its levels may differ.", "VASP then ran HSE06 on five of the defect's structures and on the perfect cell, with the atoms held. Those are the states that were stable in r²SCAN or might become so, and the hybrid hasn't tested any other charge. The valence-band top is the perfect cell's highest level, moved by r²SCAN's step from its k-point to the true top, and the gap of 4.9 eV is HSE06's by our DFT code. These values leave out spin–orbit coupling, which narrows the ground state's gap by 0.07 eV.", "As the Fermi level rises through the gap, the defect's charge goes from +3 to +2, then +1, then −1. (+3/+2) lies 0.45 eV above the valence-band top and 4.42 eV below the conduction-band bottom. (+2/+1) lies 1.69 eV above the valence-band top and 3.19 eV below the conduction-band bottom. (+1/−1) lies 1.92 eV above the valence-band top and 2.95 eV below the conduction-band bottom. It takes more than one electron at once, but there the charge 0 lies 0.03 eV higher, so near that a negative U isn't shown.", "Counting from the valence-band top, the study from r²SCAN's energies, in the same gap, has (+3/+2) at 0.23 eV; (+2/+1) at 1.63 eV; (+1/0) at 1.66 eV; (0/−1) at 1.93 eV.", "At a charge of −1, it has 1 W at 1.79 Å and 3 Ca at 2.31 to 2.39 Å, where O had 1 W at 1.93 Å and 3 Ca at 2.30 to 2.36 Å. At a charge of +1, it has 1 O at 1.51 Å, 1 W at 1.92 Å and 1 Ca at 2.48 Å, where O had 1 W at 1.93 Å and 3 Ca at 2.30 to 2.36 Å (of which 2 Ca are now 2.62 to 3.67 Å away), and lies 1.2 Å off the site. At a charge of +2, with one unpaired electron and 61% of the atoms' spin on one N, it has 1 O at 1.37 Å, 1 W at 2.04 Å and 1 Ca at 2.54 Å, where O had 1 W at 1.93 Å and 3 Ca at 2.30 to 2.36 Å (of which 2 Ca are now 2.73 to 3.72 Å away), and lies 1.2 Å off the site. At a charge of +3, it has 2 O at 1.40 to 1.52 Å, 1 W at 1.98 Å and 1 Ca at 2.45 Å, where O had 1 W at 1.93 Å and 3 Ca at 2.30 to 2.36 Å (of which 2 Ca are now 3.38 to 3.98 Å away), and lies 1.5 Å off the site.", "In the study in r²SCAN, the last hole at a charge of +3 is bound hardly more deeply, if at all, than one that traps itself in the perfect crystal, which gains 0.87 eV with its self-interaction avoided. So it may belong or pass to the host, and that charge may not be stable. In such a compound of W, HSE06's gap may be too wide as well as too narrow, and the levels' depths err with it."], "on_the_method": {"known_error": "Only two deep acceptors' levels were checked, which were 0.06 and 0.13 eV deeper than measured."}}, "run_times": {"this_property": ["Our DFT code, r²SCAN single point (20 atoms, 54 k-points): 12 s on 4 vCPUs (AMD EPYC).", "Our DFT code, HSE06 single point with band energies (20 atoms, 3×3×3 k-mesh, bands at 2 k-points): 48 s on 16 vCPUs (AMD EPYC).", "Our DFT code, r²SCAN single point with band energies (20 atoms, 81 k-points, bands at 4 k-points): 12 s on 4 vCPUs (AMD EPYC).", "Our DFT code, r²SCAN DFPT Γ-point phonons, permittivity and Born charges with their ground state (20 atoms, 54 k-points, further k-points of its own for the field's response): 42 s on 16 vCPUs (AMD EPYC).", "pydefect, finite-size charge corrections, 25 runs: 2 to 4 s each on 4 vCPUs (Intel Xeon), summing to 61 s.", "Its runs, timed or not, include those on the perfect crystal, and the semilocal search for the defect's structures."]}}